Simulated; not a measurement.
{"formula": "ScTi2Mo", "space_group": "P4/mmm", "property": "plasma frequency and Fermi velocity", "method": {"name": "r²SCAN", "program": "The DFT code and BoltzTraP2 26.3.1", "known_error": "In our tests on 28 metals, its plasma frequencies missed the measured ones by 13% in the median and were mostly too high, most of all in the magnets Fe and FeSn, at 1.7 and 2.6 times the measured."}, "notes": ["BoltzTraP2 interpolated the bands from 252 irreducible k-points. The sums over the Fermi surface are at 300 K, without spin–orbit coupling. The plasma frequency is Drude's, unscreened. All electrons are taken to have one mean free path λ, which isn't calculated. Correlations that make electrons heavier are left out.", "These are the figures of the magnetic order that is given, and can change much with that order."], "caution": "The crystal's structure or ground state is in some doubt; see the notes after the results.", "structure": {"cell": {"a": 3.261, "c": 6.964}, "sites": [["Sc", "1a", 0, 0, 0], ["Ti", "2h", 0.5, 0.5, 0.2983], ["Mo", "1b", 0, 0, 0.5]], "relaxed_in": "r²SCAN", "starting_structure": "a calculated one from the Alexandria database"}, "values": {"plasma_frequency_eV": 3.48, "rms_fermi_velocity_1e5_m_per_s": 3.16, "resistivity_times_mean_free_path_1e-16_ohm_m2": 13.3, "lowest_plasma_frequency_eV": 3.13, "highest_plasma_frequency_eV": 3.64, "resistivity_times_mean_free_path_along_best_axis_1e-16_ohm_m2": 11.9, "resistivity_times_mean_free_path_along_worst_axis_1e-16_ohm_m2": 17.3, "spin_polarisation_of_current_percent": 37}, "ground_state": {"method": "r²SCAN", "program": "dft", "energy_above_hull_meV_per_atom": 70, "magnetic_order": "ferrimagnetic", "kind_of_order_is_decided_in_this_method": false}, "notes_on_the_results": {"notes": ["The plasma frequency is 3.64 eV in the ab plane and 3.13 along c, with a root mean square of 3.48.", "The resistivity times λ is 11.9 × 10⁻¹⁶ Ω m² in the ab plane and 17.3 along c, with a harmonic mean of 13.3.", "The mean plasma frequency is 2.87 eV for the majority spin and 1.96 eV for the minority spin, which add in squares. In these sums the two spins have 0.59 and 0.27 states per eV and atom, with root-mean-square velocities of 3.15 and 3.17 × 10⁵ m/s. With one relaxation time, the current's spin polarisation is 37%, in favour of the majority spin.", "The remaining notes are on the crystal's structure and ground state.", "The magnetic order is undecided, since the lowest states are too close to rank with confidence. DFT often gives a metal weak moments that the real one lacks, so this one's may not be real."]}, "run_times": {"this_property": ["r²SCAN single point with band energies, 3 runs (4 atoms, 2,904 k-points, spin-polarised): from 11 s (bands at 105 k-points) to 15 s (bands at 320 k-points) on 16 vCPUs (AMD EPYC), summing to 39 s.", "BoltzTraP2, band interpolation and Boltzmann transport, 2 runs (4 atoms, 12 bands): 7 s (105 irreducible k-points) and 7 s (252 irreducible k-points) on 4 vCPUs (AMD EPYC).", "Together these used 11 vCPU-minutes."]}}